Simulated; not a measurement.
{"formula": "KCuPuBr5", "space_group": "C2/c", "property": "Bader charges", "method": {"name": "r²SCAN+U (U = 1 eV on Pu), with Bader's analysis of the density", "program": "our DFT code", "known_error": "In our tests on over 100 crystals, our DFT code's and VASP's mean charges of an element differed by 0.01 e in the median, and by about 0.3 e at most, in perchlorates, where our DFT code's match a calculation with all the electrons."}, "notes": ["A Bader charge is not an oxidation state: in a salt it's usually smaller, and in an alloy it also counts how the atoms share the space.", "Our own script averages the atoms' charges, and gives any maximum of the density on a bond between two like atoms of a non-metal or metalloid to those atoms.", "The values leave out spin–orbit coupling.", "The remaining notes are on the crystal's structure and ground state.", "r²SCAN binds monovalent Cu in halides too weakly against divalent Cu and the metal, by 0.3 to 0.5 eV for each Cu atom in our tests against measurement. So it makes the real CuCl, CuBr and CuI unstable, and halides with less Cu too stable.", "r²SCAN+U can choose the wrong magnetic order, or give one to a crystal that really has none."], "caution": "The crystal's structure or ground state is in some doubt; see the notes after the results.", "structure": {"cell": {"a": 9.253, "b": 12.319, "c": 10.527, "beta": 113.19}, "sites": [["K", "4e", 0, 0.3648, 0.25], ["Cu", "4e", 0, 0.6915, 0.25], ["Pu", "4a", 0, 0, 0], ["Br", "4e", 0, 0.0986, 0.25], ["Br", "8f", 0.1273, 0.205, 0.6263], ["Br", "8f", 0.1835, 0.4249, 0.936]], "relaxed_in": "r²SCAN+U (U = 1 eV on Pu)", "starting_structure": "a calculated one from the Alexandria database"}, "values": {"mean_charges_e": {"K": 0.87, "Cu": 0.58, "Pu": 1.93, "Br": -0.68}, "mean_basin_volumes_Å3": {"K": 23.7, "Cu": 16.1, "Pu": 21.8, "Br": 41.2}}, "ground_state": {"method": "r²SCAN+U", "program": "our DFT code", "energy_above_hull_meV_per_atom": 46, "magnetic_order": "ferromagnetic", "kind_of_order_is_decided_in_this_method": false}, "notes_on_the_results": {"notes": ["The basins leave out 3% of the cell, where the density is under 0.001 electrons per bohr³.", "The remaining notes are on the crystal's structure and ground state.", "The ground state's moments on plutonium are the spins alone, without the orbital moments that spin–orbit coupling brings. The real moments on plutonium, and their order, may be quite different, or they may vanish.", "The magnetic order is undecided, since the lowest states are too close to rank with confidence."]}, "run_times": {"this_property": ["Our DFT code, r²SCAN+U single point with Bader charges (16 atoms, 96 k-points, spin-polarised): 2.1 min on 16 vCPUs (Intel Xeon)."]}}